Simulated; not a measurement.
{"formula": "Y4SiCSb", "space_group": "Cmcm", "property": "Bader charges", "method": {"name": "r²SCAN, with Bader's analysis of the density", "program": "our DFT code", "known_error": "In our tests on over 100 crystals, our DFT code's and VASP's mean charges of an element differed by 0.01 e in the median, and by about 0.3 e at most, in perchlorates, where our DFT code's match a calculation with all the electrons."}, "notes": ["Sites are numbered by element in the order of the structure's list, and are given only where an element's atoms differ by 0.05 e or more.", "A Bader charge is not an oxidation state: in a salt it's usually smaller, and in an alloy it also counts how the atoms share the space.", "Our own script averages the atoms' charges, and gives any maximum of the density on a bond between two like atoms of a non-metal or metalloid to those atoms.", "Electrons between the atoms, as in an electride, count as an atom's unless the density has a maximum there.", "The values leave out spin–orbit coupling."], "values": {"mean_charges_e": {"Y": 1.65, "Si": -2.28, "C": -2.29, "Sb": -2.01}, "charges_of_unlike_sites_e": {"Y1": 1.7, "Y2": 1.64, "Y3": 1.62}, "mean_basin_volumes_Å3": {"Y": 16.9, "Si": 42.3, "C": 17.6, "Sb": 44.9}}, "structure": {"cell": {"a": 6.692, "b": 15.389, "c": 6.704}, "sites": [["Y", "4c", 0, 0.0817, 0.25], ["Y", "4c", 0, 0.4086, 0.25], ["Y", "8d", 0.25, 0.25, 0], ["Si", "4c", 0, 0.8857, 0.25], ["C", "4c", 0, 0.2474, 0.25], ["Sb", "4c", 0, 0.607, 0.25]], "relaxed_in": "r²SCAN", "starting_structure": "a calculated one from the Alexandria database"}, "ground_state": {"method": "r²SCAN", "program": "our DFT code", "energy_above_hull_meV_per_atom": 45, "magnetic_order": "none"}, "run_times": {"this_property": ["Our DFT code, r²SCAN single point with Bader charges (14 atoms, 288 k-points): 12 s on 16 vCPUs (AMD EPYC)."]}}